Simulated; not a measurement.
{"formula": "CaGa4Se7", "space_group": "Pmn2_1", "property": "effective masses", "method": {"name": "r²SCAN+rVV10 without spin–orbit coupling or phonons, as the bare bands' conductivity masses, averaged over each edge's carriers at 300 K", "program": "The DFT code and BoltzTraP2 26.3.1", "known_error": "In our tests against HSE06 with spin–orbit coupling, r²SCAN's mean masses were 8% off for the electrons of 12 semiconductors and 13% off for the holes of nine, which were mostly too light."}, "notes": ["A carrier's mass is the harmonic mean over directions.", "The distance to the next band is the least at one k-point, among the states within 0.1 eV of the edge.", "Spin–orbit coupling splits a degenerate valence top, and can make the holes' density-of-states mass lighter.", "Coordinates of k are in the reciprocal axes of the conventional cell.", "The remaining notes are on the crystal's structure and ground state.", "The gap in r²SCAN+rVV10 is typically 20 to 30% too narrow, by our tests."], "values": {"electron_mass_mₑ": 0.3, "electron_masses_by_direction_mₑ": {"along a": 0.18, "along c": 0.37, "along b": 0.56}, "electron_density_of_states_mass_mₑ": 0.29, "effective_density_of_conduction_states_at_300_K_per_cm3": 3.8e+18, "conduction_bottom_at": "Γ", "distance_to_the_next_conduction_band_eV": 0.13, "hole_mass_mₑ": 1.5, "hole_masses_by_direction_mₑ": {"along c": 0.83, "along b": 1.6, "along a": 5.3}, "hole_density_of_states_mass_mₑ": 3.0, "effective_density_of_valence_states_at_300_K_per_cm3": 1.3e+20, "valence_top_at": "zone-boundary point k = (0.5, 0, 0)", "distance_to_the_next_valence_band_eV": 0.0}, "structure": {"cell": {"a": 15.539, "b": 6.484, "c": 6.319}, "sites": [["Ca", "2a", 0, 0.0787, 0], ["Ga", "4b", 0.1215, 0.6498, 0.2238], ["Ga", "4b", 0.2491, 0.8351, 0.7344], ["Se", "2a", 0, 0.8246, 0.3753], ["Se", "4b", 0.1125, 0.7144, 0.8504], ["Se", "4b", 0.1141, 0.2976, 0.3317], ["Se", "4b", 0.2441, 0.1964, 0.8458]], "relaxed_in": "r²SCAN+rVV10", "starting_structure": "a calculated one from the Alexandria database"}, "ground_state": {"method": "r²SCAN+rVV10", "program": "dft", "energy_above_hull_meV_per_atom": 56, "magnetic_order": "none"}, "notes_on_the_results": {"notes": ["Two bands meet at the valence top, to within 5 meV."]}, "run_times": {"this_property": ["r²SCAN+rVV10 single point with band energies, 6 runs (24 atoms, 18 k-points): from 14 s (bands at 24 k-points) to 2.5 min (bands at 244 k-points) on 16 vCPUs, summing to 9.7 min.", "r²SCAN+rVV10 single point with band energies (24 atoms, 18 k-points, bands at 1 k-point): 50 s on 4 vCPUs (Intel Xeon).", "BoltzTraP2, band interpolation and Boltzmann transport (24 atoms, 10 bands, 622 irreducible k-points): 8 s on 4 vCPUs (Intel Xeon).", "Together these used 2.7 vCPU-hours."]}}